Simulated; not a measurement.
{"formula": "AgVP2Se6", "space_group": "P1", "property": "spontaneous polarisation and its reversal", "method": {"name": "r²SCAN+rVV10, by the Berry phase along a path from a relaxed non-polar structure, at 0 K", "program": "The DFT code, with our own scripts for that structure, the path, the branch and the barrier", "known_error": "The error of these figures isn't known, since our tests against measurement counted no such run."}, "notes": ["The search can miss a real ferroelectric, as in our tests it did NaNO₂, which reverses by turning its groups.", "The remaining notes are on the crystal's structure and ground state.", "Without a U, the gap in r²SCAN+rVV10 of a compound with moments on an open d shell can be several times too narrow.", "r²SCAN+rVV10 can choose the wrong magnetic order, or give one to a crystal that really has none."], "caution": "Some of these results are doubtful; see the notes after them.", "structure": {"cell": {"a": 6.313, "b": 6.318, "c": 7.022, "alpha": 81.91, "beta": 73.29, "gamma": 60.95}, "sites": [["Ag", "1a", 0, 0, 0], ["V", "1a", 0.6994, 0.7005, 0.9998], ["P", "1a", 0.3044, 0.3454, 0.1645], ["P", "1a", 0.3992, 0.3553, 0.8364], ["Se", "1a", 0.08, 0.3854, 0.7493], ["Se", "1a", 0.3068, 0.9992, 0.2553], ["Se", "1a", 0.4654, 0.6709, 0.7554], ["Se", "1a", 0.5928, 0.3883, 0.2455], ["Se", "1a", 0.7404, 0.0046, 0.7371], ["Se", "1a", 0.9214, 0.657, 0.2596]], "relaxed_in": "r²SCAN+rVV10", "starting_structure": "a measured one from the Crystallography Open Database"}, "values": {"spontaneous_polarisation_μC_per_cm2": null, "switching_barrier_upper_bound_meV_per_atom": null, "polar_well_depth_upper_bound_meV_per_atom": null, "ideal_switching_field_upper_bound_MV_per_cm": null}, "ground_state": {"method": "r²SCAN+rVV10", "program": "dft", "energy_above_hull_meV_per_atom": 0, "magnetic_order": "ferromagnetic", "kind_of_order_is_decided_in_this_method": false}, "notes_on_the_results": {"notes": ["This run failed a check, so its figures are only in these notes, as calculated, and aren't given as values. The route that was found is so long and so high that it says little of the crystal's own polarisation.", "The polarisation came out as 47.0 μC/cm², along [1 −0.25 0]. The polarisation is the change from the reference, a non-polar structure halfway to the reversed crystal, on the one branch that the Berry phase follows over 10 points of a path from there to the crystal, which are interpolated and not relaxed. It is the charge that this route carries, and one that moves other atoms, or turns whole molecules, can give another size or the opposite sign.", "Relaxed with its symmetry held, the reference has space group P-1, and came out 86.0 meV per atom above the crystal.", "With its own axes and origin, it has a = 6.274 Å, b = 6.791 Å, c = 7.374 Å, alpha = 107.57°, beta = 104.14° and gamma = 106.06°, with Ag at 1a (0, 0, 0), V at 1e (0.5, 0.5, 0), P at 2i (0.1218, 0.6035, 0.1618), Se at 2i (0.1111, 0.3006, 0.6847), Se at 2i (0.2967, 0.3871, 0.2462) and Se at 2i (0.4096, 0.8581, 0.144).", "From the reference to the crystal, the crystal's sites move along the polarisation by Ag +1.16, V +1.89, P1 +0.04, P2 −0.03, Se1 −0.42, Se2 +0.25, Se3 +0.15, Se4 +0.35, Se5 +0.25 and Se6 −0.58 Å, measured from the mean of the Se atoms.", "Barrier to reversal: at most 491 meV per atom, at 50% of the way from the crystal to the reference. The points between the two are interpolated and not relaxed, so the hump may be far smaller or absent on a better path, and another route could be easier. Without the hump, the barrier would be the reference's own height.", "Ideal switching field: at most 283 MV/cm, from the path's steepest slope of the energy against the polarisation, with the whole crystal turning over at once. Real crystals switch at far lower fields, by moving the walls between domains, if they don't break down first.", "The path has a gap at every point that was calculated, and the reference's is 0.23 eV.", "The search found only far references, which take a large shear, or a shift of over 1.2 Å for some atom or 0.56 Å as a root mean square. A real crystal may well not switch by so long a route.", "A path with a barrier of over 300 meV per atom doesn't show that a field could reverse the crystal.", "The remaining notes are on the crystal's structure and ground state.", "The crystal's relaxation began in space group C2 with 10 atoms in the primitive cell, and didn't keep that symmetry.", "The magnetic order is undecided, since an order that lay near or below parallel spins in rougher runs has no final run on this structure."]}, "run_times": {"this_property": ["r²SCAN+rVV10 relaxation, 3 runs (10 atoms, spin-polarised): from 16 s (80 k-points, 2 steps) to 76 s (100 k-points, 16 steps) on 16 vCPUs (AMD EPYC), summing to 2.0 min.", "r²SCAN+rVV10 single point with band energies, 3 runs (10 atoms, 150 k-points, spin-polarised): from 22 s (bands at 30 k-points) to 49 s (bands at 297 k-points) on 16 vCPUs (AMD EPYC), summing to 98 s.", "r²SCAN+rVV10 single point with Berry-phase polarisation, 10 runs (10 atoms, 5×5×5 k-mesh, spin-polarised): 75 s to 3.2 min each on 16 vCPUs (AMD EPYC), summing to 20 min.", "Together these used 6.3 vCPU-hours."]}}